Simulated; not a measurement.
{"formula": "C30H40S8", "space_group": "P-1", "property": "refractive index and optical absorption", "method": {"name": "r²SCAN+rVV10 by independent particles, moved to HSE06's gap, without excitons, local fields, phonons or spin–orbit coupling", "program": "dft", "known_error": "In our tests on three crystals of molecules or rare-gas atoms the refractive index was 6 to 9% too high, partly because their relaxed cells are denser than the measured ones."}, "notes": ["Local fields, which are strong in a molecule or a molecular ion, would lower the index most along its bonds, and can halve the birefringence.", "The onsets rest on HSE06's gap, which is too narrow in such crystals, and leave out excitons, which lower a real edge and so take back much of that error, or reverse it. In our two tests, that gap lay 0.3 and 0.4 eV above the measured edge of absorption."], "caution": "Some of these results are doubtful; see the notes after them.", "structure": {"cell": {"a": 6.67, "b": 11.283, "c": 11.312, "alpha": 100.63, "beta": 104.96, "gamma": 101.19}, "sites": [["C", "2i", 0.0045, 0.3543, 0.1735], ["C", "2i", 0.0712, 0.0652, 0.7549], ["C", "2i", 0.0649, 0.2666, 0.533], ["C", "2i", 0.1174, 0.4788, 0.2047], ["C", "2i", 0.1459, 0.709, 0.5356], ["C", "2i", 0.1506, 0.9228, 0.2423], ["C", "2i", 0.161, 0.8911, 0.1074], ["C", "2i", 0.2146, 0.6699, 0.8951], ["C", "2i", 0.2453, 0.3851, 0.5831], ["C", "2i", 0.2691, 0.5611, 0.9179], ["C", "2i", 0.3261, 0.8282, 0.5876], ["C", "2i", 0.3372, 0.5012, 0.2745], ["C", "2i", 0.3766, 0.8696, 0.1034], ["C", "2i", 0.3849, 0.3912, 0.2926], ["C", "2i", 0.4754, 0.5521, 0.9856], ["H", "2i", 0.0783, 0.038, 0.6585], ["H", "2i", 0.0437, 0.2274, 0.6117], ["H", "2i", 0.033, 0.8076, 0.053], ["H", "2i", 0.1184, -0.0046, 0.804], ["H", "2i", 0.1073, 0.1969, 0.4692], ["H", "2i", 0.1238, 0.6665, 0.6126], ["H", "2i", 0.1303, 0.9665, 0.0622], ["H", "2i", 0.1913, 0.1538, 0.8023], ["H", "2i", 0.1884, 0.6411, 0.4699], ["H", "2i", 0.1937, 0.8499, 0.2884], ["H", "2i", 0.2038, 0.4549, 0.6469], ["H", "2i", 0.2715, 0.0093, 0.2965], ["H", "2i", 0.2788, 0.4235, 0.5062], ["H", "2i", 0.2957, 0.8925, 0.6617], ["H", "2i", 0.3424, 0.8755, 0.5132], ["H", "2i", 0.4008, 0.3605, 0.9859], ["H", "2i", 0.4191, 0.8005, 0.1549], ["H", "2i", 0.4808, 0.8097, 0.6275], ["H", "2i", 0.4622, 0.6214, 0.6586], ["H", "2i", 0.504, 0.9558, 0.145], ["S", "2i", 0.0474, 0.431, 0.8533], ["S", "2i", 0.1677, 0.2625, 0.227], ["S", "2i", 0.3947, 0.8183, 0.9444], ["S", "2i", 0.4863, 0.3508, 0.6714]], "relaxed_in": "r²SCAN+rVV10", "starting_structure": "a measured one from the Crystallography Open Database"}, "values": {"refractive_index_at_long_wavelengths": 1.95, "electronic_permittivity": 3.79, "refractive_index_at_589_nm": 2.39, "refractive_index_at_589_nm_by_polarisation": {"at 17° from c": 1.67, "at 39° from b": 1.99, "at 39° from a": 3.21}, "birefringence_at_long_wavelengths": 0.607, "birefringence_at_589_nm": 1.542, "abbe_number": null, "onset_of_direct_absorption_at_1_per_μm_eV": 2.3, "onset_above_band_gap_eV": 0.0, "onset_of_direct_absorption_at_10_per_μm_eV": 2.31, "direct_absorption_at_589_nm_per_μm": 0, "efficiency_of_an_ideal_solar_cell_0.5_μm_thick_by_direct_absorption_percent": 13.7}, "ground_state": {"method": "r²SCAN+rVV10", "program": "dft", "energy_above_hull_meV_per_atom": 107, "magnetic_order": "none"}, "notes_on_the_results": {"notes": ["Every transition is moved up by 0.53 eV, which makes the least direct gap 2.30 eV, as in HSE06. That is also its band gap.", "The transition across r²SCAN+rVV10's least direct gap, at Γ, is allowed: its Kane energy 2|p|²/m is 1.70 eV, as a mean over polarisations.", "Some polarisation reaches 1 per μm at 2.30 eV, but from 3.11 to 3.40 eV none does, and only at 4.40 eV do they all. The first polarisation lies at 33° from a and the last at 27° from c, 75° apart. In between, the strongest absorption falls back to 0.00 per μm, at 3.16 eV.", "Up to 9 eV, the mean ε₂, smoothed by 0.1 eV, has peaks of 6.0 at 2.5 eV, 1.2 at 4.0 eV, 1.3 at 4.9 eV and 1.5 at 6.1 eV.", "The mean index rises by 0.0794 from 656 to 486 nm, for an Abbe number of 17.6, which doesn't count, since the crystal absorbs at or near those wavelengths.", "Sunlight (AM1.5G) offers 8.9 mA/cm² above the band gap of 2.30 eV, of which a film 500 nm thick on a mirror, with no reflection at its front, absorbs 7.4. With only the radiative loss of a perfect absorber with that gap, a film's efficiency would be 13.7%.", "A weaker band lies below the main absorption, and the onset at 1 per μm may be either's.", "The remaining notes are on the crystal's structure and ground state.", "In our tests on crystals of molecules, so narrow a gap in r²SCAN+rVV10 was typically 25 to 40% narrower than HSE06's, which may itself be too narrow."]}, "run_times": {"this_property": ["HSE06 single point with band energies (78 atoms, 12 k-points, bands at 4 k-points): 37 s on 32 vCPUs (Intel Xeon).", "r²SCAN+rVV10 single point with independent-particle optics (78 atoms, 24 k-points, 12-point k-mesh for the optics, 293 bands, k·p interpolation between the k-points): 63 s on 16 vCPUs (Intel Xeon).", "r²SCAN+rVV10 single point with independent-particle optics (78 atoms, 24 k-points, 1 k-point for the optics, 101 empty bands): 53 s on 16 vCPUs (Intel Xeon).", "Together these used 51 vCPU-minutes."]}}